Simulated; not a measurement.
{"sort": "ligand exchange on a hydrogen-ended face", "process": "Steps of this sort occur in a precursor's half-cycle of atomic layer deposition. These molecules and this surface are one of many combinations that were calculated for comparison, and need not be a working process.", "equation": "Ge–H* + Ti(NMe₂)₄ → Ge–Ti(NMe₂)₃* + HNMe₂", "notation": "A star marks what is bound to the surface. NMe₂ is dimethylamido.", "molecules": ["Ti(NMe₂)₄, tetrakis(dimethylamido)titanium (TDMAT)", "HNMe₂, dimethylamine"], "series": [{"series": "on several surfaces: Ti(NMe₂)₄ binds at X–H and loses NMe₂ as HNMe₂", "what_changes": "the surface"}, {"what_changes": "the central atom M", "here": "Ti"}, {"what_changes": "the ligand L", "here": "NMe₂"}], "method": {"slab": "The slab was cut from the bulk crystal, with 7 atomic layers and an H-capped back. The lowest 2 layers and their H are held. The cell has r²SCAN+rVV10's own lattice constants. For this record DFT relaxed all but the 32 held atoms of the slab's 80 (Ge₅₆H₂₄), in a periodic cell of 11.31 by 11.31 Å at 90° (1.28 nm²) that is 30 Å high.", "dft": "Plane-wave PAW DFT in our DFT code, with a cutoff of 510 eV (around which the plane waves fade out), a 2×2 mesh of k-points shifted from Γ by 0.5 and 0.5 of a step, Gaussian smearing of 0.01 eV and a dipole correction. Each gas is one molecule in a box, at the same cutoff. Structures were converged on r²SCAN+rVV10's own forces, to 0.03 eV/Å unless a doubt says otherwise, by our optimiser, in which a learned potential only chooses the next point. Each energy is then a single point with a search for lower electronic states, magnetic ones included. The values in HSE06-D3(BJ), rev-vdW-DF2, RPBE and ωB97M-V are such single points on r²SCAN+rVV10's structures, and not those methods' own minima or saddles. RPBE has no dispersion term, so can put a state that dispersion binds, as it does a large adsorbed molecule, far too high.", "search": "Paths were searched with the potential PET-MAD (PET-MAD-S 1.6, learned from r²SCAN without spin), with D3(BJ) added. From 2 choices of reacting atoms it relaxed 224 poses with the bonds half made, tried to climb from 33 of them to saddles, and drove the bonds from 20 other starts, and found 9 paths, repeats included. A second learned potential made 143 further searches for saddles and relaxed 200 poses of the adsorbed gas. 5 of the lowest paths were then tried in DFT. The record gives one that runs downhill from the gas if there is one, and otherwise the lowest, preferring those without side reactions. Each saddle has a negative curvature in DFT, and was followed down on both sides. A lower path, or another reaction altogether, may exist. Any barrier between the gas and the path's start wasn't searched for in DFT.", "zero_point_terms": "They are harmonic, from the vibrations of 19 atoms at and around the reacting bonds, with all the others held. Each is for r²SCAN+rVV10's own states, and needn't suit a method whose value is between others. None is given for a value whose free molecule isn't wholly among those atoms.", "warnings": "The optimiser's points go through the program's interface for dynamics, which can warn of a trajectory's energy whenever the search jumps to an unrelated structure. A real change of electronic state at a given structure shows against its single point, and is then listed as a doubt."}, "known_errors": ["This sort of step hasn't been checked against measurements. Where 17 of our saddles' energies from the gas were set against experiments, mostly for small molecules on silicon and metals, r²SCAN+rVV10 was off by 0.38 eV on average (70% of their mean size), and too low in 16. On the same structures the error was 0.30 eV (55%) in rev-vdW-DF2, 0.28 eV (51%) in RPBE.", "In 97 random steps of this kind, searched with one potential, a second search with twice the tries found a path more than 0.1 eV lower, or one with no barrier, in 16, where barriers averaged 0.9 eV. Three slower ones hadn't ended, and neither search can find a mechanism that wasn't among its routes.", "On our structures, mostly of non-metals, VASP's single points repeated 133 of r²SCAN+rVV10's barriers to 0.008 eV on average (1% of their mean size), and 159 reaction energies to 0.012 eV (1%). A finer k-mesh moved such values by under 0.01 eV on average (under 1%), and by 0.17 eV at most.", "Energies are electronic ones, extrapolated to no smearing, with no zero-point, thermal or entropy terms and no spin–orbit coupling. They hold for this slab and coverage, and the slab's size wasn't varied for this case."], "doubts": ["Some of these results are doubtful; see the notes after them."], "reacting_bonds": {"site_and_mechanism": "at a GeH bonded to three Ge, with that group's own hydrogen", "bonds_to_form": ["H74–N83", "Ti81–Ge50"], "bonds_to_break": ["Ge50–H74"], "bonds_free_to_break_or_stay": ["Ti81–N83"]}, "outcome": "One saddle was found on the path.", "values": [{"quantity": "barrier"}, {"quantity": "saddle's energy from the gas"}, {"quantity": "reverse barrier"}, {"quantity": "largest rise"}, {"quantity": "adsorption energy", "definition": "The energy of the path's start less that of the reactants apart. It's negative where the gas binds, before it reacts. Only places near the reacting sites were searched.", "eV": {"r²SCAN+rVV10": -0.66, "HSE06-D3(BJ)": -0.8, "rev-vdW-DF2": -0.57, "RPBE": 0.55, "ωB97M-V": -0.76}, "agreement": "The slab's 4 methods with dispersion agree on the sign, and span 0.23 eV, or 35% of r²SCAN+rVV10's value. RPBE, without dispersion, has the opposite sign to r²SCAN+rVV10."}, {"quantity": "reaction energy", "definition": "The energy of the products apart less that of the reactants apart. It's negative where the step releases energy. The surface after was relaxed from this path's end, and may not be in its lowest form.", "eV": {"r²SCAN+rVV10": -0.47, "HSE06-D3(BJ)": -0.73, "rev-vdW-DF2": -0.44, "RPBE": 0.35, "ωB97M-V": -0.54}, "agreement": "The slab's 4 methods with dispersion agree on the sign, and span 0.29 eV, or 62% of r²SCAN+rVV10's value. RPBE, without dispersion, has the opposite sign to r²SCAN+rVV10."}, {"quantity": "reaction energy before anything leaves", "definition": "The energy of the path's end less that of the reactants apart.", "eV": {"r²SCAN+rVV10": -0.7, "HSE06-D3(BJ)": -0.89, "rev-vdW-DF2": -0.64, "RPBE": 0.91, "ωB97M-V": -0.72}, "agreement": "The slab's 4 methods with dispersion agree on the sign, and span 0.25 eV, or 36% of r²SCAN+rVV10's value. RPBE, without dispersion, has the opposite sign to r²SCAN+rVV10."}, {"quantity": "desorption energy of what leaves", "definition": "The energy of the products apart less that of the path's end. It includes the surface's relaxation afterwards, and no barrier to it was searched for.", "eV": {"r²SCAN+rVV10": 0.23, "HSE06-D3(BJ)": 0.17, "rev-vdW-DF2": 0.2, "RPBE": -0.57, "ωB97M-V": 0.18}, "agreement": "The slab's 4 methods with dispersion agree on the sign, and span 0.06 eV, or 26% of r²SCAN+rVV10's value. RPBE, without dispersion, has the opposite sign to r²SCAN+rVV10.", "zero_point_term_to_add_eV": {"r²SCAN+rVV10": -0.08}}], "notes": ["A separate search over sites and conformers found no product of this equation alone that lies more than 0.05 eV below this path's."], "states": {"about": "All of these are r²SCAN+rVV10's, unless a key names another method. An atom's number is its place in the cell, and a bonded neighbour is any atom within about 1.3 times the sum of the covalent radii, which at a saddle can be a mere contact. Energies count from the surface before the step, with any arriving gas far away. An imaginary wavenumber is from DFT's curvature along a direction that the optimiser's model gave, so its size is a lower limit. Stiff vibrations are the harmonic ones above 1300 cm⁻¹, of the atoms around the reacting bonds alone. Bader's charges are left out where their basins were doubtful, and on a slab with covalent bonds between like atoms, where their signs can mislead. Löwdin's are on another scale, and are too positive by the electrons that their orbitals miss, as their mean shows. A slab's gap and edges are those of the whole thin slab at its k-points, surface states and underside included, so they aren't the material's own. Those points omit Γ, so they can overstate even the slab's gap, and serve only to compare states. Where a molecule has no bound empty level, its LUMO is a state of its box. The dipole is the whole cell's, and is positive where its positive end is on top.", "in_order": [{"state": "the surface before the step", "is": "a minimum", "lengths_Å": {"Ge50–H74": 1.54}, "stiff_vibrations_per_cm": [2048, 2056], "bonded_neighbours_Å": {"Ge50": "H74 1.54, Ge42 2.45, Ge47 2.45, Ge53 2.50", "H74": "Ge50 1.54"}, "loewdin_charges_e": {"Ge50": 0.1, "H74": -0.02, "mean of all atoms": 0.03}, "gap_eV": {"r²SCAN+rVV10": 1.39, "HSE06-D3(BJ)": 1.79}, "band_edges_from_the_vacuum_eV": {"r²SCAN+rVV10": {"highest_filled": -4.93, "lowest_empty": -3.54}, "HSE06-D3(BJ)": {"highest_filled": -5.11, "lowest_empty": -3.32}}, "dipole_e_Å": -0.01}, {"state": "the arriving gas", "is": "a molecule of TiC₈H₂₄N₄", "lengths_Å": {"Ti81–N83": 1.91}, "bonded_neighbours_Å": {"Ti81": "N92 1.91, N110 1.91, N101 1.91, N83 1.91", "N83": "C84 1.44, C82 1.45, Ti81 1.91"}, "loewdin_charges_e": {"Ti81": 1.26, "N83": -0.43, "mean of all atoms": 0.04}, "homo_lumo_gap_eV": {"r²SCAN+rVV10": 3.47, "HSE06-D3(BJ)": 4.55}}, {"state": "the path's start", "is": "a minimum", "energy_eV": -0.66, "lengths_Å": {"H74–N83": 2.38, "Ti81–Ge50": 4.61, "Ge50–H74": 1.54, "Ti81–N83": 1.91}, "bonded_neighbours_Å": {"Ge50": "H74 1.54, Ge42 2.44, Ge47 2.45, Ge53 2.50", "H74": "Ge50 1.54", "Ti81": "N110 1.91, N92 1.91, N83 1.91, N101 1.92", "N83": "C84 1.44, C82 1.45, Ti81 1.91"}, "loewdin_charges_e": {"Ge50": 0.07, "H74": -0.02, "Ti81": 1.26, "N83": -0.42, "mean of all atoms": 0.03}, "gap_eV": {"r²SCAN+rVV10": 1.39, "HSE06-D3(BJ)": 1.79}, "dipole_e_Å": 0.19}, {"state": "the saddle", "is": "a saddle", "energy_eV": -0.37, "lengths_Å": {"H74–N83": 1.41, "Ti81–Ge50": 4.35, "Ge50–H74": 1.77, "Ti81–N83": 2.0}, "angles_deg": {"Ge50–H74–N83": 164, "Ti81–N83–H74": 105, "H74–Ge50–Ti81": 18, "N83–Ti81–Ge50": 42}, "imaginary_wavenumber_per_cm": 818, "bonded_neighbours_Å": {"Ge50": "H74 1.77, Ge42 2.46, Ge47 2.47, Ge53 2.52", "H74": "Ge50 1.77", "Ti81": "N101 1.89, N92 1.89, N110 1.89, N83 2.00", "N83": "C84 1.46, C82 1.47, Ti81 2.00"}, "loewdin_charges_e": {"Ge50": -0.12, "H74": 0.11, "Ti81": 1.27, "N83": -0.39, "mean of all atoms": 0.03}, "gap_eV": {"r²SCAN+rVV10": 1.37, "HSE06-D3(BJ)": 1.76}, "dipole_e_Å": 0.89}, {"state": "the path's end", "is": "a minimum", "energy_eV": -0.7, "lengths_Å": {"H74–N83": 1.02, "Ti81–Ge50": 3.14, "Ge50–H74": 2.55, "Ti81–N83": 2.29}, "bonded_neighbours_Å": {"Ge50": "Ge42 2.49, Ge47 2.53, Ge53 2.55, Ti81 3.14", "H74": "N83 1.02", "Ti81": "N101 1.87, N110 1.89, N92 1.93, N83 2.29, Ge50 3.14", "N83": "H74 1.02, C82 1.47, C84 1.48, Ti81 2.29"}, "loewdin_charges_e": {"Ge50": -0.32, "H74": 0.3, "Ti81": 1.21, "N83": -0.37, "mean of all atoms": 0.03}, "gap_eV": {"r²SCAN+rVV10": 1.35, "HSE06-D3(BJ)": 1.75}, "dipole_e_Å": 0.96}, {"state": "the surface after the step", "is": "a minimum", "lengths_Å": {"Ti81–Ge50": 2.68}, "stiff_vibrations_per_cm": [2013], "bonded_neighbours_Å": {"Ge50": "Ge42 2.48, Ge47 2.48, Ge53 2.53, Ti81 2.68", "Ti81": "N101 1.87, N92 1.88, N110 1.88, Ge50 2.68"}, "loewdin_charges_e": {"Ge50": -0.29, "Ti81": 1.15, "mean of all atoms": 0.03}, "gap_eV": {"r²SCAN+rVV10": 1.35, "HSE06-D3(BJ)": 1.75}, "band_edges_from_the_vacuum_eV": {"r²SCAN+rVV10": {"highest_filled": -3.98, "lowest_empty": -2.63}, "HSE06-D3(BJ)": {"highest_filled": -4.19, "lowest_empty": -2.44}}, "dipole_e_Å": 0.66}, {"state": "the leaving gas", "is": "a molecule of C₂H₇N", "lengths_Å": {"H74–N83": 1.01}, "bonded_neighbours_Å": {"H74": "N83 1.01", "N83": "H74 1.01, C82 1.45, C84 1.45"}, "loewdin_charges_e": {"H74": 0.31, "N83": -0.41, "mean of all atoms": 0.04}, "homo_lumo_gap_eV": {"r²SCAN+rVV10": 5.15, "HSE06-D3(BJ)": 5.61}}]}, "structures": {"about": "Positions in Å of the reacting groups and the atoms that hold them, with the vacuum along +z. The slab is periodic in its plane, so two bonded atoms may be printed a cell apart. The minima and saddles are r²SCAN+rVV10's."}, "notes_on_the_results": {"doubts": ["Another proposed path, which might be lower, came to nothing in DFT. What stays took another site."]}, "run_times": ["search for the step's paths with the learned potential PET-MAD and D3(BJ) (117 atoms): 7,161 s on 16 vCPUs (AMD EPYC).", "first guesses at the step's saddles with the learned potential PET-MAD and D3(BJ) (117 atoms): 540 s on 16 vCPUs (AMD EPYC).", "searches for saddles and their ends with a learned potential, and not DFT, 3 runs (117 atoms): 11 to 160 s each on one shared H100.", "turning groups about their bonds, with no energies: 2 s on 4 vCPUs (Intel Xeon).", "relaxations with a learned potential, and not DFT, 2 runs (107 to 117 atoms): 23 to 35 s each on one shared H100.", "checks of the proposed structures with the learned potential PET-MAD and D3(BJ), 2 runs (117 atoms): 167 to 264 s each on 8 vCPUs (AMD EPYC, Intel Xeon).", "r²SCAN+rVV10 relaxation in our DFT code, with the learned potential PET-MAD choosing the steps, 10 runs (80 to 117 atoms): 62 to 519 s each on 16 vCPUs (AMD EPYC, Intel Xeon).", "r²SCAN+rVV10 single point in our DFT code, with a search for lower electronic states, 13 runs (80 to 117 atoms): 179 to 1,094 s each on 16 vCPUs (AMD EPYC, Intel Xeon).", "r²SCAN+rVV10 relaxation of a molecule in our DFT code, with the learned potential PET-MAD choosing the steps (37 atoms): 38 s on 16 vCPUs (AMD EPYC).", "r²SCAN+rVV10 single point of a molecule in our DFT code, with a search for lower electronic states (37 atoms): 40 s on 16 vCPUs (AMD EPYC).", "r²SCAN+rVV10 search for saddles and their ends in our DFT code, with the learned potential PET-MAD choosing the steps (117 atoms): 12,411 s on 16 vCPUs (Intel Xeon).", "search for the lowest product with the learned potential PET-MAD and D3(BJ) (117 atoms): 853 s on 16 vCPUs (AMD EPYC).", "r²SCAN+rVV10 relaxation of a molecule in our DFT code, with the learned potential PET-MAD choosing the steps, 2 runs (10 atoms): 17 to 21 s each on 8 vCPUs (AMD EPYC).", "r²SCAN+rVV10 single point of a molecule in our DFT code, with a search for lower electronic states, 2 runs (10 atoms): 21 to 37 s each on 8 vCPUs (AMD EPYC, AMD EPYC 9755).", "rev-vdW-DF2 single point of a molecule in our DFT code, with a search for lower electronic states (37 atoms): 34 s on 16 vCPUs (AMD EPYC).", "RPBE single point of a molecule in our DFT code, with a search for lower electronic states (37 atoms): 15 s on 16 vCPUs (AMD EPYC).", "HSE06-D3(BJ) single point of a molecule in our DFT code, with a search for lower electronic states (37 atoms): 10 s on one H200.", "ωB97M-V single point of a molecule in our DFT code, with a search for lower electronic states (37 atoms): 20 s on one H200.", "rev-vdW-DF2 single point of a molecule in our DFT code, with a search for lower electronic states (10 atoms): 17 s on 8 vCPUs (AMD EPYC).", "RPBE single point of a molecule in our DFT code, with a search for lower electronic states (10 atoms): 8 s on 8 vCPUs (AMD EPYC).", "HSE06-D3(BJ) single point of a molecule in our DFT code, with a search for lower electronic states (10 atoms): 21 s on 8 vCPUs (AMD EPYC).", "ωB97M-V single point of a molecule in our DFT code, with a search for lower electronic states (10 atoms): 118 s on 8 vCPUs (Intel Xeon).", "rev-vdW-DF2 single point in our DFT code, with a search for lower electronic states (80 atoms): 116 s on 16 vCPUs (Intel Xeon).", "RPBE single point in our DFT code, with a search for lower electronic states (80 atoms): 105 s on 16 vCPUs (AMD EPYC).", "HSE06-D3(BJ) single point in our DFT code, with a search for lower electronic states (80 atoms): 20 s on one H200.", "ωB97M-V single point in our DFT code, with a search for lower electronic states (80 atoms): 57 s on one H100.", "rev-vdW-DF2 single points on 4 structures in our DFT code, with a search for lower electronic states (117 atoms): 373 s on 16 vCPUs (AMD EPYC).", "RPBE single points on 4 structures in our DFT code, with a search for lower electronic states (117 atoms): 1,168 s on 16 vCPUs (Intel Xeon).", "HSE06-D3(BJ) single points on 4 structures in our DFT code, with a search for lower electronic states (117 atoms): 98 s on one H100.", "ωB97M-V single points on 4 structures in our DFT code, with a search for lower electronic states (117 atoms): 284 s on one H100.", "r²SCAN+rVV10 force constants by finite differences in our DFT code, 6 runs (37 to 117 atoms): 417 to 4,814 s each on 16 vCPUs (AMD EPYC, Intel Xeon).", "r²SCAN+rVV10 force constants by finite differences in our DFT code (10 atoms): 163 s on 8 vCPUs (AMD EPYC)."]}